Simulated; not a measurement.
{"formula": "Er4Co3Ga16", "space_group": "P4/mmm", "property": "electric field gradients and quadrupole couplings", "method": {"name": "r²SCAN", "program": "our DFT code", "known_error": "In our tests on 74 crystals, 83 quadrupole couplings of various elements lay typically 10% from the measured ones, and within 25% four times in five, though small ones can be far off."}, "notes": ["The gradients are for atoms at rest. Vzz is the tensor's principal value of largest size. A coupling is the size of eQVzz/h, for the isotope's tabulated quadrupole moment Q (Stone, IAEA, INDC(NDS)-0833, 2021). A site's number counts its element's sites in the structure's order.", "In our tests on five metals of lanthanides with 4f in the core, each relaxed in both codes, our DFT code's and VASP's gradients at atoms other than the lanthanide and Pt differed by up to a quarter, and small ones and their asymmetries by more.", "Any hyperfine field from the 4f moments of Er is left out.", "The remaining notes are on the crystal's structure and ground state.", "Er is calculated as trivalent, with its 4f electrons held in the core, so their moment and levels are left out. Its PAW file is pslibrary's, regenerated with an added f projector that was set by agreement with VASP."], "caution": "Some of these results are doubtful; see the notes after them.", "structure": {"cell": {"a": 5.942, "c": 10.934}, "sites": [["Er", "4i", 0, 0.5, 0.195], ["Co", "1a", 0, 0, 0], ["Co", "2e", 0, 0.5, 0.5], ["Ga", "2g", 0, 0, 0.2189], ["Ga", "2h", 0.5, 0.5, 0.1939], ["Ga", "4j", 0.2808, 0.2808, 0], ["Ga", "8r", 0.2496, 0.2496, 0.3843]], "relaxed_in": "r²SCAN", "starting_structure": "a calculated one from the Materials Project"}, "values": {"sites": {"Er": {"Vzz_1e21_V_per_m2": null}, "Co1": {"Vzz_1e21_V_per_m2": -1.19, "asymmetry": 0.0, "isotope": "59Co", "quadrupole_coupling_size_MHz": 12.1, "highest_NQR_line_MHz": 2.59}, "Co2": {"Vzz_1e21_V_per_m2": 1.09, "asymmetry": 0.33, "isotope": "59Co", "quadrupole_coupling_size_MHz": 11.1, "highest_NQR_line_MHz": 2.35}, "Ga1": {"Vzz_1e21_V_per_m2": -2.07, "asymmetry": 0.0, "Vzz_axis": "along c (towards a neighbouring Co)", "isotope": "69Ga", "quadrupole_coupling_size_MHz": 8.56, "highest_NQR_line_MHz": 4.28}, "Ga2": {"Vzz_1e21_V_per_m2": 6.35, "asymmetry": 0.0, "Vzz_axis": "along c", "isotope": "69Ga", "quadrupole_coupling_size_MHz": 26.3, "highest_NQR_line_MHz": 13.1}, "Ga3": {"Vzz_1e21_V_per_m2": 3.5, "asymmetry": 0.18, "Vzz_axis": "along c", "isotope": "69Ga", "quadrupole_coupling_size_MHz": 14.5, "highest_NQR_line_MHz": 7.27}, "Ga4": {"Vzz_1e21_V_per_m2": 13.1, "asymmetry": 0.36, "Vzz_axis": "at 87° to its shortest bond (to Co)", "isotope": "69Ga", "quadrupole_coupling_size_MHz": 54.0, "highest_NQR_line_MHz": 27.6}}}, "ground_state": {"method": "r²SCAN", "program": "our DFT code", "energy_above_hull_meV_per_atom": 0, "magnetic_order_without_4f_moments": "none"}, "notes_on_the_results": {"notes": ["In 10²¹ V/m², Vzz comes out as +4.41 (asymmetry 0.86) at Er. That isn't given as a value, since the 4f electrons are frozen as a round shell, which leaves out their own gradient.", "By Löwdin's projections, Ga2's p orbital along the axis of Vzz holds 0.61 electrons, and the two across it 0.75 each on average; Ga3's p orbital along the axis of Vzz holds 0.69 electrons, and the two across it 0.74 each on average; Ga4's p orbital along the axis of Vzz holds 0.53 electrons, and the two across it 0.79 each on average. These counts move charge from anions to cations, so they compare only between sites with like neighbours, and to about 0.03 electron. In our tests such counts followed large changes of a gradient, but not always those of about 10%.", "At Co1 and Co2, a coarser mesh of k-points may change the gradient by up to a quarter, or by 0.04 × 10²¹ V/m² where it is small.", "Where the asymmetry is near 1, Vzz's sign and axis say little."]}, "run_times": {"this_property": ["Our DFT code, r²SCAN single point with electric field gradients, 2 runs (23 atoms): 22 s (216 k-points) and 46 s (486 k-points) on 16 vCPUs (AMD EPYC).", "Our DFT code, r²SCAN single point (23 atoms, 216 k-points): 30 s on 16 vCPUs (AMD EPYC).", "Together these used 26 vCPU-minutes."]}}